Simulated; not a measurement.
{"formula": "MnFeF4", "space_group": "Pnc2", "property": "a calculation that gave no result", "of": {"calculation": "magnetocrystalline anisotropy", "settings": {"functional": "r2SCAN", "self-consistent": false}}, "method": {"name": "magnetocrystalline anisotropy, for the crystal as relaxed in r²SCAN+U (U = 1.7 eV on Mn and 2.5 eV on Fe)", "program": "dft"}, "notes": ["The remaining notes are on the crystal's structure and ground state.", "In our tests on five chlorides and bromides, the gap in r²SCAN with a U was up to 1.5 eV too narrow. We have tested no fluoride, whose gap may be several eV too narrow.", "r²SCAN+U can choose the wrong magnetic order, or give one to a crystal that really has none."], "structure": {"cell": {"a": 5.415, "b": 4.881, "c": 5.722}, "sites": [["Mn", "2a", 0, 0, 0], ["Fe", "2b", 0.5, 0, 0.3231], ["F", "4c", 0.1707, 0.222, 0.2804], ["F", "4c", 0.3352, 0.7326, 0.5532]], "relaxed_in": "r²SCAN+U (U = 1.7 eV on Mn and 2.5 eV on Fe)", "starting_structure": "a calculated one from the Alexandria database"}, "ground_state": {"method": "r²SCAN+U", "program": "dft", "energy_above_hull_meV_per_atom": 16, "magnetic_order": "antiferromagnetic"}, "notes_on_the_results": {"notes": ["The anisotropy is not settled, since the spins' response to spin–orbit coupling comes out unstable. An unstable response may be the method's fault, or the calculated collinear order may be no minimum.", "The remaining notes are on the crystal's structure and ground state.", "Another structure of this formula, one built by analogy with a form of MgMnF₄, in space group P2_1/c, lies 15 meV per atom below the crystal."]}, "run_times": {"this_calculation": ["r²SCAN single point with force-theorem magnetic anisotropy, stopped by an error, 3 runs (12 atoms, 64 k-points, spin-polarised): 38 to 59 s each on 16 vCPUs (AMD EPYC), summing to 2.3 min."]}}